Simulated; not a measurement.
{"formula": "Cs5SiP3", "space_group": "Pnma", "property": "dielectric response", "method": {"name": "r²SCAN perturbation theory for the field, and r²SCAN+rVV10 finite displacements for the vibrations, at 0 K", "program": "dft", "known_error": "In our tests against measurements, in r²SCAN, electronic permittivities of main-group and closed-shell compounds were typically 4% too high (65 crystals), and static ones under 20 were 4% off (85, mostly measured at room temperature)."}, "notes": ["In our tests on crystals that have gaps under 1.5 eV and no Pb or Bi, the electronic permittivity was up to 40% off.", "The indices and the reflectance, at normal incidence, hold well below the gap and above the vibrations, and the polarisability is by Clausius and Mossotti's relation. A single permittivity is a mean over directions, and the single index and the reflectance follow from the mean electronic permittivity. The principal indices are listed lowest first, and the birefringence is their spread.", "Tensors have x along a and y in the plane of a and b, and a Born tensor is that of the atom at its site's listed position, with a row for each direction of the field. An element's sites are numbered in the structure's order.", "The listed frequencies are harmonic, at Γ and transverse, with each degenerate set given once. Stability away from Γ wasn't calculated."], "caution": "Some of these results are doubtful; see the notes after them.", "values": {"static_permittivity": 11.5, "electronic_permittivity": 5.55, "ionic_permittivity": 5.9, "refractive_index": 2.36, "principal_refractive_indices": [2.159, 2.427, 2.468], "birefringence": 0.309, "reflectance_below_the_gap": 0.163, "electronic_polarisability_Å3_per_formula_unit": 46.3, "static_permittivity_tensor": [[11.6, 0, 0], [0, 9.71, 0], [0, 0, 13.1]], "electronic_permittivity_tensor": [[5.89, 0, 0], [0, 4.66, 0], [0, 0, 6.09]], "born_charges_e": [{"site": "Cs1", "mean": 1.37, "tensor": [[1.43, 0, 0.04], [0, 1.27, 0], [-0.07, 0, 1.43]]}, {"site": "Cs2", "mean": 1.14, "tensor": [[1.31, 0, -0.08], [0, 1.37, 0], [-0.16, 0, 0.73]]}, {"site": "Cs3", "mean": 1.2, "tensor": [[1.21, 0, 0.08], [0, 0.98, 0], [0.2, 0, 1.41]]}, {"site": "Cs4", "mean": 1.2, "tensor": [[0.64, 0, -0.01], [0, 1.53, 0], [-0.06, 0, 1.42]]}, {"site": "Cs5", "mean": 1.19, "tensor": [[1.25, 0, 0.05], [0, 1.42, 0], [0.02, 0, 0.91]]}, {"site": "Si", "mean": 1.55, "tensor": [[2.9, 0, -0.12], [0, -1.01, 0], [-0.17, 0, 2.75]]}, {"site": "P1", "mean": -2.57, "tensor": [[-3.7, 0, -0.16], [0, -1.85, 0], [-0.37, 0, -2.17]]}, {"site": "P2", "mean": -2.51, "tensor": [[-2.16, 0, -0.49], [0, -1.79, 0], [-0.36, 0, -3.59]]}, {"site": "P3", "mean": -2.56, "tensor": [[-2.88, 0, 0.77], [0, -1.92, 0], [0.9, 0, -2.88]]}], "infrared_active_frequencies_cm-1": [28, 29, 32, 35, 36, 43, 46, 47, 50, 53, 59, 63, 63, 66, 67, 72, 74, 77, 79, 80, 84, 86, 102, 104, 109, 113, 114, 123, 131, 134, 136, 198, 200, 214, 216, 268, 365, 366, 494, 500, 507, 521], "permittivity_that_each_adds": [0.02, 0.11, 0.31, 0.06, 0.0, 0.0, 0.15, 0.02, 0.04, 0.03, 0.0, 0.01, 0.3, 0.0, 0.04, 0.06, 0.04, 0.12, 0.01, 0.01, 0.04, 0.11, 0.92, 1.01, 0.26, 0.07, 0.4, 0.82, 0.29, 0.24, 0.0, 0.03, 0.0, 0.0, 0.03, 0.0, 0.0, 0.0, 0.18, 0.03, 0.13, 0.0], "other_optical_frequencies_cm-1": [20, 21, 25, 27, 31, 32, 35, 38, 38, 39, 41, 43, 44, 48, 51, 51, 57, 59, 63, 65, 67, 70, 72, 72, 75, 76, 76, 77, 81, 82, 84, 85, 86, 86, 87, 102, 109, 110, 111, 113, 114, 121, 121, 122, 123, 131, 131, 132, 133, 133, 204, 205, 215, 216, 268, 269, 269, 365, 366, 497, 503, 506, 517], "highest_polar_longitudinal_frequency_cm-1": 527}, "structure": {"cell": {"a": 14.034, "b": 5.961, "c": 15.394}, "sites": [["Cs", "4c", 0.0468, 0.25, 0.1543], ["Cs", "4c", 0.0625, 0.25, 0.4529], ["Cs", "4c", 0.1199, 0.25, 0.6884], ["Cs", "4c", 0.2762, 0.25, 0.2966], ["Cs", "4c", 0.3543, 0.25, 0.5513], ["Si", "4c", 0.2604, 0.25, 0.9367], ["P", "4c", 0.1062, 0.25, 0.9152], ["P", "4c", 0.3066, 0.25, 0.0723], ["P", "4c", 0.3634, 0.25, 0.8292]], "relaxed_in": "r²SCAN+rVV10", "starting_structure": "a measured one from the Crystallography Open Database"}, "ground_state": {"method": "r²SCAN+rVV10", "program": "dft", "energy_above_hull_meV_per_atom": 0, "magnetic_order": "none"}, "notes_on_the_results": {"notes": ["The least direct gap is only 1.32 eV in r²SCAN+rVV10, whose gaps are usually too narrow, so the electronic permittivity and the figures that grow with it may be too large. In our tests r²SCAN's ε∞ was 7% above measurement in GaAs, but 29% in Cu₂O, whose band edge has d states.", "Of the 5.90 that the ions add to the mean permittivity, 1.01 comes from the vibration at 104 cm⁻¹ (kinetic energy 69% P, 16% Si and 15% Cs), 0.92 from that at 102 cm⁻¹ (57% P, 32% Cs and 11% Si) and 0.82 from that at 123 cm⁻¹ (80% P and 15% Cs). The lowest vibration that adds 0.1 or more is at 29 cm⁻¹ (98% Cs), and adds 0.11. The polar vibrations' mean frequency, weighted by what each adds and taken over inverse squares, is 74 cm⁻¹.", "The lowest optical vibration's kinetic energy is 88% Cs, and the highest one's 62% Si and 38% P.", "The lowest vibration at Γ, at 20 cm⁻¹, is too near zero to tell whether the crystal would distort.", "The structure's symmetry forbids piezoelectricity.", "The remaining notes are on the crystal's structure and ground state.", "At its size, the gap in r²SCAN+rVV10 is typically 20 to 40% too narrow, by our tests, and can be under half the real one."]}, "run_times": {"this_property": ["r²SCAN+rVV10 finite-difference Γ-point phonons with their ground state (36 atoms, 20 k-points): 18 min on 16 vCPUs (Intel Xeon).", "r²SCAN DFPT permittivity and Born charges with their ground state (36 atoms, 20 k-points, further k-points of its own for the field's response): 79 s on 16 vCPUs (Intel Xeon).", "Together these used 5.3 vCPU-hours."]}}